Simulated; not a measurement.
{"formula": "RbAlThS4", "space_group": "P2_1/m", "property": "Bader charges", "method": {"name": "r²SCAN+rVV10, with Bader's analysis of the density", "program": "our DFT code", "known_error": "In our tests on over 100 crystals, our DFT code's and VASP's mean charges of an element differed by 0.01 e in the median, and by about 0.3 e at most, in perchlorates, where our DFT code's match a calculation with all the electrons."}, "notes": ["A Bader charge is not an oxidation state: in a salt it's usually smaller, and in an alloy it also counts how the atoms share the space.", "Our own script averages the atoms' charges, and gives any maximum of the density on a bond between two like atoms of a non-metal or metalloid to those atoms.", "The values leave out spin–orbit coupling.", "The remaining notes are on the crystal's structure and ground state.", "The gap in r²SCAN+rVV10 is typically 20 to 30% too narrow, by our tests."], "values": {"mean_charges_e": {"Rb": 0.85, "Al": 2.35, "Th": 2.4, "S": -1.4}, "mean_basin_volumes_Å3": {"Rb": 28.4, "Al": 4.8, "Th": 20.8, "S": 32.7}}, "structure": {"cell": {"a": 6.573, "b": 6.613, "c": 8.991, "beta": 108.72}, "sites": [["Rb", "2e", 0.2349, 0.25, 0.4396], ["Al", "2e", 0.7199, 0.25, 0.8239], ["Th", "2e", 0.2664, 0.25, 0.9459], ["S", "2e", 0.9197, 0.25, 0.6685], ["S", "2e", 0.9312, 0.25, 0.075], ["S", "4f", 0.4878, 0.5069, 0.7934]], "relaxed_in": "r²SCAN+rVV10", "starting_structure": "a calculated one from the Alexandria database"}, "ground_state": {"method": "r²SCAN+rVV10", "program": "our DFT code", "energy_above_hull_meV_per_atom": 51, "magnetic_order": "none"}, "run_times": {"this_property": ["Our DFT code, r²SCAN+rVV10 single point with Bader charges (14 atoms, 96 k-points): 22 s on 16 vCPUs (Intel Xeon)."]}}